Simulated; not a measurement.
{"formula": "PaTl3Po4", "space_group": "Cmmm", "property": "refractive index and optical absorption", "method": {"name": "r²SCAN+rVV10 by independent particles, moved to HSE06's gap, without excitons, local fields, phonons or spin–orbit coupling", "program": "dft", "known_error": "In our test on PbTe, whose gap spin–orbit coupling nearly closes, this method falsely made it a solar cell of 28% efficiency."}, "notes": ["The onsets share the error of HSE06's gap. In our three tests on gaps that end in an empty f level, HSE06 without spin–orbit coupling lay 0 to 1.1 eV above the measured optical gap.", "Coordinates of k are in the reciprocal axes of the conventional cell.", "The remaining notes are on the crystal's structure and ground state.", "Nearly all the compounds of Po from which the hull is built are copies of like elements' compounds, so a missing competing phase is likelier than usual.", "Few compounds of Pa have been made, so a missing competing phase is likelier than usual.", "Without spin–orbit coupling, the gap in r²SCAN+rVV10 of a compound of Pb, Bi or Po can be far wider than the real one, as it is in PbTe and Bi₂Te₃.", "With spin–orbit coupling a gap in r²SCAN+rVV10 is usually too narrow, so it needn't be nearer the real one than the gap without."], "caution": "Some of these results are doubtful; see the notes after them.", "structure": {"cell": {"a": 9.827, "b": 13.385, "c": 4.6}, "sites": [["Pa", "2a", 0, 0, 0], ["Tl", "2b", 0.5, 0, 0], ["Tl", "4f", 0.25, 0.25, 0.5], ["Po", "4h", 0.2198, 0, 0.5], ["Po", "4i", 0, 0.2255, 0]], "relaxed_in": "r²SCAN+rVV10", "starting_structure": "a guess, made by putting other elements into another crystal's structure, with its cell estimated from like compounds, by learned potentials and a fit to DFT's volumes"}, "values": {"refractive_index_at_long_wavelengths": 3.55, "electronic_permittivity": 12.6, "refractive_index_at_589_nm": 3.68, "refractive_index_at_589_nm_by_polarisation": {"along a": 3.67, "along b": 3.78, "along c": 3.59}, "birefringence_at_long_wavelengths": 0.17, "birefringence_at_589_nm": 0.19, "abbe_number": null, "onset_of_direct_absorption_at_1_per_μm_eV": 1.02, "onset_above_band_gap_eV": 0.47, "onset_of_direct_absorption_at_10_per_μm_eV": 1.74, "direct_absorption_at_589_nm_per_μm": 17, "efficiency_of_an_ideal_solar_cell_0.5_μm_thick_by_direct_absorption_percent": 12.1}, "ground_state": {"method": "r²SCAN+rVV10", "program": "dft", "energy_above_hull_meV_per_atom": 22, "magnetic_order": "none"}, "notes_on_the_results": {"notes": ["Spin–orbit coupling takes much of HSE06's gap, so this spectrum, which lacks it, may be far from the real one.", "Every transition is moved up by 0.48 eV, which makes the least direct gap 0.83 eV, as in HSE06. The band gap in HSE06 is 0.55 eV, and without phonons nothing is absorbed between the two.", "The transition across r²SCAN+rVV10's least direct gap, at the zone-boundary point k = (0, 1, 0), is forbidden or nearly so: its Kane energy 2|p|²/m is under 0.01 eV. The first transition at that point whose mean Kane energy is 1 eV or more lies 2.04 eV higher.", "Some polarisation reaches 1 per μm at 0.98 eV, and at 1.11 eV all of them do, a spread of 0.13 eV. By axis, it is first reached at 1.11 eV along a, 1.08 eV along b and 0.98 eV along c.", "Up to 8 eV, the mean ε₂, smoothed by 0.1 eV, has peaks of 7.0 at 1.9 eV and 24 at 3.6 eV.", "Light of 589 nm lies above the direct gap, so the index there is the real part of a complex one, which we haven't tested and which can change fast with the wavelength. The mean index doesn't rise from 656 nm to 486, where it is 4.08 and 4.07, so it has no Abbe number.", "Sunlight (AM1.5G) offers 64.9 mA/cm² above the band gap of 0.55 eV, of which a film 500 nm thick on a mirror, with no reflection at its front, absorbs 47.5 by direct transitions. With only the radiative loss of a perfect absorber with that gap, a film's efficiency would be 12.1%. That is as uncertain as the absorption near the edge.", "The shift exceeds the gap that it corrects, so the strength of the absorption near the edge is uncertain. If p, d or f levels of Pa, Tl and Po form a band edge, spin–orbit coupling mixes them, which can brighten a weak or forbidden transition, though not one that parity forbids, and can shrink the spread between polarisations. r²SCAN+rVV10 misplaces the f levels of Pa, so the transitions from or to them are unreliable.", "Spin–orbit coupling, which is left out, narrows the least direct gap by 0.47 eV, and may move the onsets by as much. A solar cell's efficiency could be far from this one.", "Spin–orbit coupling may invert these bands, which would make this spectrum's edge false.", "The remaining notes are on the crystal's structure and ground state.", "Spin–orbit coupling takes the ground state's density of states at the Fermi level from 0.00 to 0.57 per eV per atom."]}, "run_times": {"this_property": ["HSE06 single point with band energies, 2 runs (8 atoms, 54 k-points): 2.7 min (bands at 4 k-points) and 3.6 min (bands at 5 k-points) on 16 vCPUs (Intel Xeon).", "r²SCAN+rVV10 single point with independent-particle optics, 2 runs (8 atoms, 120 k-points): 91 s (1 k-point for the optics, 24 empty bands) and 25 min (64 empty bands, k·p interpolation between the k-points) on 4 vCPUs (Intel Xeon).", "Together these used 3.5 vCPU-hours."]}}